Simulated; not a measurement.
{"formula": "BaRuO3", "space_group": "R-3m", "property": "relaxed structure and ground state", "method": {"name": "SCAN", "program": "VASP 6.6.1", "in_general": "The crystal is relaxed with density functional theory in VASP, a plane-wave PAW code, using SCAN, a meta-GGA functional, with spin. DFT starts from a learned potential's guess (PET-MAD or PET-OMat) where that lies near the starting structure, and from the starting structure too where the guess goes far. A few collinear magnetic orders are tried wherever a moment survives, and the relaxation keeps the starting symmetry unless such an order lowers it. All this is at 0 K, for perfectly ordered crystals, without zero-point energy, spin–orbit coupling, a Hubbard U or long-range dispersion forces. VASP gives the energies, forces and stresses, and our own optimiser moves the atoms and the cell, with the stress corrected for the finite cutoff.", "caveats": ["The ground state's runs didn't search the filling of the open d or f shell, so a state of lower energy, perhaps with a gap, may have been missed."]}, "values": {"volume_Å3_per_atom": 13.75, "density_g_per_cm3": 6.92, "formation_energy_eV_per_atom": -2.084, "band_gap_eV": 0.0, "magnetic_order": "ferrimagnetic", "net_spin_moment_μB_per_formula_unit": 0.67, "largest_atomic_spin_moment_μB": 0.86}, "structure": {"cell": {"a": 5.764, "c": 21.505}, "sites": [["Ba", "3a", 0, 0, 0], ["Ba", "6c", 0, 0, 0.2176], ["Ru", "3b", 0, 0, 0.5], ["Ru", "6c", 0, 0, 0.3831], ["O", "9e", 0.5, 0, 0], ["O", "18h", 0.1563, 0.8437, 0.5585]], "relaxed_in": "SCAN", "starting_structure": "a calculated one from the Materials Project", "before_relaxation": {"space_group": "R-3m", "cell": {"a": 5.795, "c": 21.589}, "sites": [["Ba", "3a", 0, 0, 0], ["Ba", "6c", 0, 0, 0.2179], ["Ru", "3b", 0, 0, 0.5], ["Ru", "6c", 0, 0, 0.3831], ["O", "9e", 0.5, 0, 0], ["O", "18h", 0.156, 0.844, 0.5585]]}}, "notes_on_the_results": {"notes": ["Relaxed BaRuO₃: space group R-3m, 15 atoms in the primitive cell, 13.75 Å³ per atom, 6.92 g/cm³", "Neighbours: Ba1 has 12 O (6 at 2.88 and 6 at 2.92 Å) [BaO₁₂ cuboctahedron]. Ba2 has 12 O (6 at 2.89, 3 at 2.94 and 3 at 2.99 Å) [BaO₁₂ anticuboctahedron]. Ru1 has 6 O at 2.00 Å and 2 Ru at 2.51 Å [RuO₆ octahedron, angles 85 to 95°]. Ru2 has 6 O (3 at 1.98 and 3 at 2.00 Å) and 1 Ru at 2.51 Å [RuO₆ octahedron, angles 85 to 94°]. O1 has 2 Ru at 1.98 Å (180° apart) and 4 Ba (2 at 2.88 and 2 at 2.99 Å). O2 has 2 Ru at 2.00 Å (78° apart) and 4 Ba (2 at 2.89, 1 at 2.92 and 1 at 2.94 Å). The shortest Ba–Ru distance is 3.50 Å and Ba–Ba 3.98 Å.", "Formation energy: −2.084 eV per atom, from bcc Ba (space group Im-3m), hcp Ru (space group P6_3/mmc) and O₂ molecules.", "Magnetism: undecided, since the lowest states are too close to rank with confidence. One has opposed spins and no net moment, and the results here are for another, which is ferrimagnetic, with a net moment of 0.67 μB per formula unit (μ₀M = 0.113 T). Spins are opposed in all of the Ru1–Ru2 pairs at 2.51 Å. The pairs that O bridges at over 140° are Ru–O–Ru at 3.96 Å (180°), all parallel. The moments within atomic spheres, whose radii are about 0.4 of each atom's shortest bond and so grow with it, are Ru1 −0.70; Ru2 0.86; O1 0.22; O2 0.06 and −0.04 μB.", "This is the lowest state found from 23 collinear starts. On one structure close to the final one, rougher runs with fewer k-points give the states these energies in meV per Ru, by the share of pairs that are opposed: this order (all of Ru1–Ru2 at 2.51 Å, none of Ru2–Ru2 at 3.94 Å and none at 3.98 Å), −37; half of Ru1–Ru2 at 2.51 Å, none of Ru2–Ru2 at 3.94 Å and none at 3.98 Å, −21; half of Ru1–Ru2 at 2.51 Å, all of Ru2–Ru2 at 3.94 Å and all at 3.98 Å, −5.7; parallel, 0. The lowest of them had no final run. Some spins of a parallel start turned over by themselves, so there is no relaxed parallel state to compare with. The list leaves out further states, from +16.2 up.", "The starting symmetry leaves electrons in a partly filled degenerate level, so strains that split it were tried too, and led to this state.", "The state that parallel spins led to gains 32 meV per Ru on leaving the crystal's symmetry, under which the electrons share a degenerate level's orbitals equally. That comes from filling some of those orbitals rather than others, together with the distortion, and mostly from the filling if the atoms hardly move.", "That distortion strains the crystal by up to 0.5% and shifts atoms by up to 0.03 Å, which is averaged out in the structure above. Before that averaging, Ru1 has 6 O (4 at 1.99 and 2 at 2.04 Å).", "Band gap (SCAN): none, so it is a metal. Its electrons could fill whole bands, but these overlap the next by at least 0.82 eV. The density of states at the Fermi level, averaged over about 0.1 eV, is 0.18 per eV per atom. Its spin polarisation is 97%, in favour of the minority spin. It is a half-metal: the majority spin has a gap of 0.39 eV, with the Fermi level 0.14 eV above the gap's lower edge."]}, "run_times": {"this_calculation": ["VASP, SCAN single point, 16 runs (15 atoms, light settings): from 2.7 min (108 k-points) to 13 min (50 k-points, spin-polarised) on 4 vCPUs (Intel Xeon), summing to 2.0 h.", "VASP, SCAN single point, 17 runs (spin-polarised): from 3.8 min (15 atoms, 128 k-points) to 34 min (30 atoms, 120 k-points) on 16 vCPUs, summing to 3.5 h.", "The learned potential PET-OMat, finite-difference Hessian to precondition DFT's relaxation, 8 runs: from 8 s (15 atoms) to 14 s (30 atoms) on 4 vCPUs, summing to 87 s.", "VASP, SCAN relaxation, 6 runs (spin-polarised): from 12 min (15 atoms, 108 k-points, 7 steps) to 94 min (30 atoms, 30 k-points, 8 steps) on 16 vCPUs, summing to 3.9 h.", "VASP, SCAN relaxation, 2 runs (spin-polarised): 18 min (15 atoms, 240 k-points, 3 steps) and 39 min (30 atoms, 48 k-points, 5 steps) on 32 vCPUs (AMD EPYC).", "VASP, SCAN single point with band energies (15 atoms, 240 k-points, bands at 204 k-points, spin-polarised): 19 min on 32 vCPUs (AMD EPYC).", "Together these used 168 vCPU-hours."]}}